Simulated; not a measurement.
{"formula": "Zr4Fe3Al16", "space_group": "P4/mmm", "property": "Bader charges", "method": {"name": "r²SCAN, with Bader's analysis of the density", "program": "our DFT code", "known_error": "In our tests on over 100 crystals, our DFT code's and VASP's mean charges of an element differed by 0.01 e in the median, and by about 0.3 e at most, in perchlorates, where our DFT code's match a calculation with all the electrons."}, "notes": ["Sites are numbered by element in the order of the structure's list, and are given only where an element's atoms differ by 0.05 e or more.", "A Bader charge is not an oxidation state: in a salt it's usually smaller, and in an alloy it also counts how the atoms share the space.", "Our own script averages the atoms' charges, and gives any maximum of the density on a bond between two like atoms of a non-metal or metalloid to those atoms.", "Electrons between the atoms, as in an electride, count as an atom's unless the density has a maximum there.", "The remaining notes are on the crystal's structure and ground state.", "r²SCAN puts the magnetic metals Cr, Fe and Co too low in energy beside many of their compounds, so one that has been made can seem unstable, most of all where that element is among its competing phases.", "r²SCAN can give a metal moments that are too large, or that the real one lacks, and can choose the wrong order."], "caution": "The crystal's structure or ground state is in some doubt; see the notes after the results.", "structure": {"cell": {"a": 5.859, "c": 10.886}, "sites": [["Zr", "4i", 0, 0.5, 0.1919], ["Fe", "1a", 0, 0, 0], ["Fe", "2e", 0, 0.5, 0.5], ["Al", "2g", 0, 0, 0.2124], ["Al", "2h", 0.5, 0.5, 0.1927], ["Al", "4j", 0.2765, 0.2765, 0], ["Al", "8r", 0.252, 0.252, 0.3821]], "relaxed_in": "r²SCAN", "starting_structure": "a calculated one from the Alexandria database"}, "values": {"mean_charges_e": {"Zr": 1.1, "Fe": -3.77, "Al": 0.43}, "charges_of_unlike_sites_e": {"Fe1": -3.52, "Fe2": -3.89, "Al1": -0.03, "Al2": -0.37, "Al3": 0.18, "Al4": 0.87}, "mean_basin_volumes_Å3": {"Zr": 16.1, "Fe": 28.9, "Al": 13.9}}, "ground_state": {"method": "r²SCAN", "program": "our DFT code", "energy_above_hull_meV_per_atom": 79, "magnetic_order": "antiferromagnetic", "kind_of_order_is_decided_in_this_method": false}, "notes_on_the_results": {"notes": ["The remaining notes are on the crystal's structure and ground state.", "The magnetic order is undecided, since the lowest states are too close to rank with confidence."]}, "run_times": {"this_property": ["Our DFT code, r²SCAN single point with Bader charges (46 atoms, 144 k-points, spin-polarised): 2.9 min on 16 vCPUs (AMD EPYC)."]}}